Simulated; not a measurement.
{"formula": "TiMn3Pd12", "space_group": "P4/mmm", "property": "magnetic ground state among collinear orders", "method": {"name": "r²SCAN", "program": "dft", "known_error": "On metals of V to Ni other than oxides and halides in our tests, it told rightly whether a magnet has a net moment or is an antiferromagnet in 82 of 96, made strong magnets' net moments 14% too large on average, and gave moments to 13 of 22 that have no magnetic order. Its competing phases and elements may have used any of our builds. Put on one zero, their energies agreed within 0.13 meV per atom in nine of ten, but about one magnetic run in fifty ended in another state."}, "notes": ["The moments are spins alone, and a site's is that within a sphere whose radius is about 0.4 of its atom's shortest bond.", "A label such as Mn1 counts that element's sites, in the structure's order.", "Plain r²SCAN's moments in the antiferromagnetic metals that we tested were about right where the measured ones are large, but 1 to 2 μB too high where those are about 2 μB or less. Plain r²SCAN also gives moments, small or large, to many metals that have no magnetic order."], "caution": "Some of these results are doubtful; see the notes after them.", "structure": {"cell": {"a": 3.902, "c": 15.59}, "sites": [["Ti", "1a", 0, 0, 0], ["Mn", "1b", 0, 0, 0.5], ["Mn", "2g", 0, 0, 0.2509], ["Pd", "1c", 0.5, 0.5, 0], ["Pd", "1d", 0.5, 0.5, 0.5], ["Pd", "2h", 0.5, 0.5, 0.2487], ["Pd", "4i", 0, 0.5, 0.1223], ["Pd", "4i", 0, 0.5, 0.375]], "relaxed_in": "r²SCAN", "starting_structure": "a calculated one from the Alexandria database"}, "values": {"magnetic_order": "antiferromagnetic", "kind_of_order_is_decided_in_this_method": false, "net_moment_μB_per_formula_unit": 0.0, "site_moments_μB": {"Mn1": [4.16, -4.16], "Mn2": [4.2, -4.2], "Pd2": [0.29, -0.29], "Pd3": [0.16, -0.16], "Pd4": [0.07, -0.07], "Pd5": [0.24, -0.24]}, "list_of_orders": [{"order": "the ground state's order (spins opposed in none of the Mn1–Mn2 pairs at 3.89 Å, none of the Mn1–Mn1 pairs at 3.90 Å and all of the Mn2–Mn2 pairs at 7.84 Å)", "energy_meV_per_magnetic_atom": -3.2}, {"order": "parallel spins", "energy_meV_per_magnetic_atom": 0}, {"order": "spins opposed in half of the Mn1–Mn2 pairs at 3.89 Å, none of the Mn1–Mn1 pairs at 3.90 Å and all of the Mn2–Mn2 pairs at 7.84 Å", "energy_meV_per_magnetic_atom": 10.8}, {"order": "spins opposed in all of the Mn1–Mn2 pairs at 3.89 Å, none of the Mn1–Mn1 pairs at 3.90 Å and all of the Mn2–Mn2 pairs at 7.84 Å", "energy_meV_per_magnetic_atom": 36}]}, "ground_state": {"method": "r²SCAN", "program": "dft", "energy_above_hull_meV_per_atom": 4}, "notes_on_the_results": {"notes": ["By their coarse meshes of k-points, the list's energies can be several meV off.", "The magnetic order is undecided, since the lowest states are too close to rank with confidence. One of them has a net moment of 14.4 μB per formula unit, and the values are for another. Spins are parallel out to 7.80 Å, and opposed in all of the Mn2–Mn2 pairs at 7.82 Å and in none at 8.69 Å. The spins form (001) layers 3.9 to 7.8 Å apart, three up and three down.", "This is the lowest state found from 15 collinear starts. The list's distances and energies, per Mn, are from rougher runs with fewer k-points, on the structure relaxed from parallel spins. With the two compared states relaxed and with the full k-points, this state lies 3.9 meV per Mn below parallel spins. The list leaves out further states, from +11.0 up."]}}